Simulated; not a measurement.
{"what": "Modifying a surface, as before an etch: added Cl, on bare Si₀.₅Ge₀.₅(100), with buckled dimers (p(2×2))", "coverage": "16 Cl atoms in the cell, which is 13.1 per nm², or 2 for each (1×1) cell of the unreconstructed face", "series": "The coverage changes, through 2, 4, 6, 8, 10, 12 and 16 in the cell.", "method": "Plane-wave PAW DFT in our DFT code, with a smooth cutoff centred on 570 eV, a Γ-centred 3×3 mesh, a dipole correction, and Gaussian smearing of 0.02 eV, extrapolated to zero. Slabs and gases were relaxed in r²SCAN+rVV10. RPBE, rev-vdW-DF2 and HSE06 are single points on the r²SCAN+rVV10 structures and lattice, and of those only rev-vdW-DF2 has dispersion. The cell keeps the untreated lattice, so a modified layer can be strained. Energies have no zero-point, thermal or spin–orbit terms, and none is a barrier. Each slab's energy had a search for lower electronic states, spin-polarised ones included (a lighter one in HSE06). Each gas is the lowest of a few shapes, in each functional's own lowest spin, which needn't be the measured ground state.", "starting_surface": "Ge₂₈H₁₆Si₂₈, over 122.5 Å². The slab was cut from the bulk crystal, with 7 atomic layers and an H-capped back. The lowest 2 layers and their H are held. The alloy is one random arrangement, with each layer half Ge and every dimer Si–Ge, whereas Ge gathers at a real face.", "search": "Basin hopping with short anneals, on the learned potentials PET-MAD-XS and PET-MAD-S (1.6), which have no spin, tried 9,575 structures, with the added atoms on the surface, in its bonds and beneath it. From the lowest, 400 more were tried on another learned potential. The lowest structures at a neighbouring coverage (after a further search) and with other added elements were also tried here, first on a learned potential. The structure shown was missed by this coverage's own search, and made from the lowest with another element in the added one's place. The surface's own atoms could move, but none was added or lost. A structure didn't count if a molecule had come off, if two like added atoms had bonded, if one lay among the held atoms, or if it stood over 6 Å above the starting top. In a rebuilt layer Si and Ge could change places, so its mean, and its step from a plain overlayer, can include that gain. DFT calculated 21 of them and relaxed 10, with PET-MAD-S choosing the optimiser's steps. The lowest in this cell needn't be the real surface's form, nor one that it can reach.", "known_errors": "This kind's check against measurements passed for structures, and missed for energies and levels. In r²SCAN+rVV10, 25 bond lengths of adatoms on metals, Si and Ge were off by a mean 1.3% (0.03 Å), and the commonest site was right in all 30 layers, though for I on Ni(100) the lowest structure was a rebuilt one, and not the measured overlayer. It overbound H, O, Cl and I on metals by a mean 12% of the bond to the free atom (0.41 eV in 14 cases, against a mark of 8%), and by 28% in the four with a halogen. On those 14, rev-vdW-DF2 erred by 12% and RPBE by 5%. They take the lowest calculated coverage, which can be below the measured one. In r²SCAN+rVV10, eight changes of a work function, ionisation energy or electron affinity were off by a mean 38% (0.51 eV, against a mark of 25%), and 11 of 12 measured signs were right. The largest error was 87% (2.6 eV), for O on diamond, where the search found a rebuilt layer that the real surface needn't have. No binding energy was checked on a semiconductor. Against nine measured enthalpies of reactions among main-group gases, the bare electronic energies were off by a mean 2% (0.16 eV) in r²SCAN+rVV10, 8% in RPBE, 5% in rev-vdW-DF2 and 2% in HSE06. Against four of tungsten's fluorides, which also lack spin–orbit coupling, r²SCAN+rVV10 overbound by a mean 7% (0.9 eV). Removal energies haven't been checked against measurements, and aren't etch rates. They can jump by several eV between coverages, with how well the hole heals. Of about 1,600 whose remaining atoms another calculation also reached, a fifth were over 10% lower with the rest in its lowest known form. RPBE's removal energies can be far below the others'. In one test each on Si, TiN and HfO₂, relaxing the slabs in RPBE at its own volume raised them by 1, 5 and 19% (up to 0.65 eV), which closed under a fifth of that difference. A second search, twice as hard and from another seed, ended over 0.05 eV a cell above or below the first in 3 of 78 plain overlayers, and in 33 of 76 rebuilt layers. Those 33 differed by a median 3% of the mean reaction energy (0.04 eV), and four by over 10%. On the same structures and one k-point, VASP differed from our DFT code by a mean 0.7% in both 173 reaction energies (0.01 eV) and 100 removal energies (0.03 eV). Lower structures can still have been missed. A rebuilt layer's shift of levels depends on the structure that its search ended in, which all the methods share. In 76 such layers a second search moved it by a mean 22% (0.24 eV) in r²SCAN+rVV10, and by up to 2 eV, with a change of sign. It moved 78 plain overlayers' shifts by a mean 4%, and seven of those by 0.05 to 0.5 eV.", "lowest_structure_in_r²SCAN+rVV10": "Back bonds broken in the cell: 13. Added atoms that lie beneath a neighbour: 0. Atoms other than H, N, O, S and halogens that lie over 1.2 Å from the starting places that they best match: 4 Ge (up to 5.1 Å) and 5 Si (up to 4.1 Å; 4 lifted by over 1.5 Å, and at most 3.8). With so many moved, another matching of the atoms could give far fewer broken and new bonds. New bonds among the surface's own atoms: 4 Ge–Si and 5 Ge–Ge.", "reaction_energies_eV (negative is downhill)": [{"reaction": "1/2 Cl₂(g) → Cl(surface)", "mean_from_the_starting_surface": {"r²SCAN+rVV10": -2.15, "RPBE": -1.6, "rev-vdW-DF2": -1.94, "HSE06": -1.9}, "methods_on_its_sign": "they agree", "mean_from_12_to_16_in_the_cell": {"r²SCAN+rVV10": -1.83, "RPBE": -1.21, "rev-vdW-DF2": -1.61, "HSE06": -1.56}}, {"reaction": "Cl(g) → Cl(surface)", "mean_from_the_starting_surface": {"r²SCAN+rVV10": -3.46, "RPBE": -2.89, "rev-vdW-DF2": -3.35, "HSE06": -3.21}, "methods_on_its_sign": "they agree"}, {"reaction": "HCl(g) → Cl(surface) + 1/2 H₂(g)", "mean_from_the_starting_surface": {"r²SCAN+rVV10": -1.19, "RPBE": -0.69, "rev-vdW-DF2": -1.08, "HSE06": -0.92}, "methods_on_its_sign": "they agree"}], "taking_off_an_atom": {"about": "The energy to take one atom of the surface into the gas, alone or with ligands from within 5 Å. PET-MAD-S ranked up to 12 unlike atoms that have enough within that reach, mostly with only their own and the nearest others, and DFT relaxed what the easiest of those left behind. That had no further search, so each value is an upper bound on its reaction's energy in this cell. A lone atom was taken from a modified site. Bonds and moves are net changes, since a like atom can drop into the hole. Only these products were tried.", "from_this_surface": [{"leaves_as": "SiCl₃(g)", "its_unpaired_electrons_in_r²SCAN+rVV10": 1, "energy_eV": {"r²SCAN+rVV10": 1.85, "RPBE": -0.38, "rev-vdW-DF2": 1.68, "HSE06": 0.92}, "methods_on_the_sign": "they disagree, though the two with dispersion agree", "bonds_cut": {"Ge–Si": 1}, "its_ligands": "It had 3 of its 3 ligands already.", "atoms_tried": 7, "largest_move_of_the_rest_Å": 2.18}, {"leaves_as": "SiCl₄(g)", "its_unpaired_electrons_in_r²SCAN+rVV10": 0, "energy_eV": {"r²SCAN+rVV10": 1.03, "RPBE": -1.48, "rev-vdW-DF2": 0.61, "HSE06": -0.07}, "methods_on_the_sign": "they disagree, though the two with dispersion agree", "bonds_cut": {"Ge–Si": 1, "Si–Cl": 1}, "net_bonds_gained_by_the_rest": {"Si–Cl": 1}, "its_ligands": "It had 3 of its 4 ligands, and took 1 from other atoms.", "atoms_tried": 7, "largest_move_of_the_rest_Å": 1.73}, {"leaves_as": "GeCl₄(g)", "its_unpaired_electrons_in_r²SCAN+rVV10": 0, "energy_eV": {"r²SCAN+rVV10": 3.18, "RPBE": 0.78, "rev-vdW-DF2": 3.06, "HSE06": 2.09}, "methods_on_the_sign": "they agree", "bonds_cut": {"Ge–Si": 3, "Ge–Ge": 1, "Si–Cl": 4}, "net_bonds_gained_by_the_rest": {"Si–Si": 2, "Ge–Si": 1}, "its_ligands": "It had none of its 4 ligands, and took 4 from other atoms.", "atoms_tried": 8, "largest_move_of_the_rest_Å": 2.42}], "from_the_starting_surface": [{"leaves_as": "Si(g)", "its_unpaired_electrons_in_r²SCAN+rVV10": 2, "energy_eV": {"r²SCAN+rVV10": 5.72, "RPBE": 4.77, "rev-vdW-DF2": 5.21, "HSE06": 5.53}, "methods_on_the_sign": "they agree", "bonds_cut": {"Ge–Si": 3}, "atoms_tried": 8, "largest_move_of_the_rest_Å": 0.72}, {"leaves_as": "Ge(g)", "its_unpaired_electrons_in_r²SCAN+rVV10": 2, "energy_eV": {"r²SCAN+rVV10": 5.24, "RPBE": 4.19, "rev-vdW-DF2": 4.74, "HSE06": 4.98}, "methods_on_the_sign": "they agree", "bonds_cut": {"Ge–Ge": 3, "Ge–Si": 1}, "net_bonds_gained_by_the_rest": {"Ge–Si": 1}, "atoms_tried": 8, "largest_move_of_the_rest_Å": 2.6}]}, "the_modified_layer": {"about": "All in r²SCAN+rVV10, as means over each group. For the surface's own atoms, two numbers are the values before and after the modification. Bonds are judged by distance. A back bond joins two of the starting surface's atoms, other than H and terminal groups, and counts as broken once it's 25% longer or another atom has gone into it. ICOHP (more negative for a stronger covalent bond, and not a bond energy) and the bond order ICOBI come from our DFT code's own, still provisional projection, and compare only between bonds of the same elements. Bader's charges are left out where their basins are in doubt. Löwdin's depend on the projection, and show only trends.", "added_atoms": [{"atoms": "16 Cl, bonded to 1 Si", "height_over_those_Å": 0.9, "Bader_charge_e": -0.76, "Löwdin_charge_e": -0.19, "Cl–Si": {"length_Å": 2.044, "range_Å": [2.02, 2.09], "ICOHP_eV": -7.29, "ICOBI": 0.88}}], "lowest_and_highest_added_atom_over_the_starting_top_Å": [-0.57, 3.57], "mean_distance_to_the_nearest_like_added_atom_Å": {"Cl": 3.16}, "the_surface's_atoms": [{"atoms": "4 Si, bonded to 1 Cl of the added atoms", "rise_Å": 0.04, "Bader_charge_e": [0.12, 0.8], "change_of_Löwdin_charge_e": 0.28, "back_bonds_an_atom": {"before": 3.8, "kept": 2.5, "broken": 1.2, "new": {"Ge": 0.5}}, "kept_back_bonds": {"to": "Ge, Si", "length_Å": [2.391, 2.393], "ICOHP_eV": [-5.27, -5.31], "ICOBI": [0.895, 0.878]}}, {"atoms": "4 lifted Si, bonded to 3 Cl of the added atoms", "rise_Å": 2.69, "Bader_charge_e": [0.04, 2.28], "change_of_Löwdin_charge_e": 0.71, "back_bonds_an_atom": {"before": 3.2, "kept": 1.0, "broken": 2.2}, "kept_back_bonds": {"to": "Ge", "length_Å": [2.439, 2.411], "ICOHP_eV": [-5.13, -5.36], "ICOBI": [0.957, 0.832]}}], "broken_back_bonds_in_the_cell": 13}, "levels_eV": {"about": "The edges are the highest filled and lowest empty levels on the mesh, from the vacuum over the top face. The whole slab's are often states of its untreated back, so the upper half's take only levels with a third or more of their weight above about the starting slab's middle, and can jump by 1 eV or more as a level crosses that share. They are a thin slab's, which may be surface states, and aren't the bulk's ionisation energy or electron affinity.", "edges": {"r²SCAN+rVV10": {"before": {"whole_slab": [-5.28, -4.82], "upper_half": [-5.28, -4.82]}, "after": {"whole_slab": [-5.98, -4.63], "upper_half": [-5.98, -4.63]}}, "HSE06": {"before": {"whole_slab": [-5.42, -4.61], "upper_half": [-5.42, -4.61]}, "after": {"whole_slab": [-6.25, -4.52], "upper_half": [-6.25, -4.52]}}}, "rise_of_the_vacuum_level_over_the_held_atoms'_potential": {"r²SCAN+rVV10": 0.61, "RPBE": 0.68, "rev-vdW-DF2": 0.71, "HSE06": 0.74}}, "other_structures": {"others_that_r²SCAN+rVV10_relaxed_to_within_0.01_to_0.2_eV_a_cell": 0, "some_with_other_sites_or_bonds (which needn't be the next lowest)": [{"r²SCAN+rVV10_energy_above_this_one_eV_a_cell": 1.08, "added_atoms": "12 Cl bonded to 1 Si; 4 Cl bonded to 1 Ge. Broken bonds of the surface's own: 9. New ones: 5."}]}, "structure": {"about": "Relaxed in r²SCAN+rVV10, in Cartesian Å, and without its 48 deepest atoms.", "cell": [[11.067, 0.0, 0.0], [0.0, 11.067, 0.0], [0.0, 0.0, 29.0]], "added": ["Cl 10.78 5.10 15.11", "Cl 2.34 7.55 14.94", "Cl 0.88 1.85 14.81", "Cl 2.89 4.40 14.26", "Cl 4.01 1.34 14.22", "Cl 4.87 9.24 13.99", "Cl 7.23 0.13 13.43", "Cl 5.35 6.11 13.13", "Cl 8.32 5.56 13.06", "Cl 1.82 10.22 13.04", "Cl 10.73 7.68 13.03", "Cl 9.42 2.42 13.02", "Cl 6.19 3.14 12.73", "Cl 9.87 10.41 11.78", "Cl 7.76 8.17 11.03", "Cl 5.02 10.92 10.97"], "others": ["Si 2.44 2.50 13.68", "Si 3.05 8.61 13.35", "Si 10.33 5.69 13.21", "Si 7.62 1.76 12.28", "Ge 1.96 2.85 11.30", "Ge 0.20 4.69 11.23", "Ge 3.16 7.71 11.14", "Si 4.88 6.02 11.12", "Ge 3.92 4.03 10.10", "Ge 1.27 6.65 9.99", "Ge 7.67 1.96 9.90", "Si 6.71 6.85 9.82", "Si 10.39 10.42 9.79", "Si 4.02 9.54 9.77", "Ge 9.47 3.83 9.69", "Ge 1.08 1.14 9.66", "Ge 5.60 2.80 8.72", "Ge 0.03 8.36 8.68", "Si 8.23 5.54 8.53", "Ge 8.50 0.10 8.53", "Ge 2.70 5.41 8.45", "Si 2.74 11.00 8.44", "Si 5.53 8.32 8.44", "Si 11.04 2.74 8.24"]}, "run_times": ["r²SCAN+rVV10 relaxation of the starting surface in our DFT code, with other functionals' single points (72 atoms): 2,432 s on 16 vCPUs (Intel Xeon).", "r²SCAN+rVV10 relaxations of a gas in our DFT code, with other functionals' single points, 9 runs (1 to 5 atoms): 29 to 470 s each on 8 vCPUs (AMD EPYC).", "relaxations with the treatment undone, on the learned potential PET-MAD-S (1.6): 19 s on 16 vCPUs (Intel Xeon 6975P-C).", "r²SCAN+rVV10 relaxations of the surfaces that products leave behind, in our DFT code, with other functionals' single points (71 atoms): 6,464 s on 16 vCPUs (AMD EPYC).", "HSE06 single points in our DFT code, from r²SCAN+rVV10's states (71 atoms): 4,249 s on 32 vCPUs (AMD EPYC 9755).", "basin hopping on the learned potentials PET-MAD-XS and PET-MAD-S (1.6), 3 runs (88 atoms): 2,397 to 2,853 s each on 16 vCPUs (AMD EPYC).", "random changes to structures, with no calculation, 2 runs: 6 s each on 4 vCPUs (Intel Xeon).", "relaxations with a learned potential, and not DFT, 5 runs (88 atoms): 1 to 22 s each on one shared H100.", "r²SCAN+rVV10 relaxations of a coverage's candidates in our DFT code, with other functionals' single points, 2 runs (88 atoms): 1,090 to 4,131 s each on 16 vCPUs (Intel Xeon, Intel Xeon 6975P-C).", "r²SCAN+rVV10 relaxations of the surfaces that products leave behind, in our DFT code, with other functionals' single points (84 atoms): 6,680 s on 32 vCPUs (AMD EPYC 9755).", "HSE06 single points in our DFT code, from r²SCAN+rVV10's states (88 atoms): 129 s on one H100.", "a look for atoms to remove, on the learned potential PET-MAD-S (1.6): 36 s on 32 vCPUs (AMD EPYC 9755)."]}